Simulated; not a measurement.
{"formula": "NiSnTeO6", "space_group": "P-31c", "property": "effective masses", "method": {"name": "r²SCAN+U without spin–orbit coupling or phonons, as the bare bands' conductivity masses, averaged over each edge's carriers at 300 K", "program": "The DFT code and BoltzTraP2 26.3.1"}, "notes": ["A carrier's mass is the harmonic mean over directions.", "The distance to the next band is the least at one k-point, among the states within 0.1 eV of the edge.", "The moments are held in their order, which a real crystal may have lost at 300 K. Another order, even of nearly the same energy, can halve or double a heavy mass.", "These masses can depend strongly on the U, and with the same U two codes differed by a quarter in one of our tests. Real carriers in such a crystal may hop as small polarons, which are left out.", "Coordinates of k are in the reciprocal axes of the conventional cell.", "The remaining notes are on the crystal's structure and ground state.", "In our tests on oxides of divalent Mn or Ni, the gap in r²SCAN with a U was mostly too narrow, by up to 1.8 eV.", "r²SCAN+U can choose the wrong magnetic order, or give one to a crystal that really has none."], "caution": "Some of these results are doubtful; see the notes after them.", "structure": {"cell": {"a": 5.196, "c": 8.834}, "sites": [["Ni", "2b", 0, 0, 0], ["Sn", "2c", "1/3", "2/3", 0.25], ["Te", "2d", "2/3", "1/3", 0.25], ["O", "12i", -0.0189, 0.3392, 0.13]], "relaxed_in": "r²SCAN+U (U = 2.4 eV on Ni)", "starting_structure": "a guess, made by putting other elements into a known structure and scaling its cell"}, "values": {"electron_mass_mₑ": 0.31, "electron_masses_by_direction_mₑ": {"in the ab plane": 0.29, "along c": 0.34}, "electron_density_of_states_mass_mₑ": 0.3, "effective_density_of_conduction_states_at_300_K_per_cm3": 4.1e+18, "conduction_bottom_at": "Γ", "distance_to_the_next_conduction_band_of_its_spin_eV": 1.6, "hole_mass_mₑ": 3.3, "hole_masses_by_direction_mₑ": {"in the ab plane": 7.1, "along c": 1.6}, "hole_density_of_states_mass_mₑ": 6.9, "effective_density_of_valence_states_at_300_K_per_cm3": 4.5e+20, "valence_top_at": "near k = (0.66, −0.32, 0.29)", "distance_to_the_next_valence_band_of_its_spin_eV": 0.11}, "ground_state": {"method": "r²SCAN+U", "program": "dft", "energy_above_hull_meV_per_atom": 94, "magnetic_order": "antiferromagnetic"}, "notes_on_the_results": {"notes": ["The remaining notes are on the crystal's structure and ground state.", "The crystal lies 94 meV per atom above another structure of this formula, one built by analogy with a form of NiPtTeO₆, in space group P4_2nm."], "on_the_method": {"known_error": "We have no test on magnets or on bands as narrow as its holes', whose masses depend strongly on the functional and the U, and whose real carriers often hop as small polarons."}}, "run_times": {"this_property": ["r²SCAN+U single point with band energies, 6 runs (18 atoms, 245 k-points, spin-polarised): from 16 s (bands at 1 k-point) to 52 s (bands at 320 k-points) on 16 vCPUs (AMD EPYC), summing to 3.3 min.", "BoltzTraP2, band interpolation and Boltzmann transport (18 atoms, 12 bands, 445 irreducible k-points): 10 s on 4 vCPUs (AMD EPYC).", "Together these used 54 vCPU-minutes."]}}